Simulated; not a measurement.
{"property": "energy of a planar fault", "host": "ZnO", "host_structure": "wurtzite", "fault": "I2 stacking fault on (0 0 0 1)", "condition": "10×10²⁰ free electrons per cm³", "series": ["The I2 stacking fault on (0 0 0 1) in wurtzite ZnO, by free carriers"], "definition": "The energy is the excess over the perfect crystal, for each unit of the fault's area. The carriers have a uniform background of opposite charge in place of dopants, in the neutral crystal's lattice. The smearing weakens their binding, and a deep level can draw only on the carriers of this short cell.", "method": "r²SCAN, with plane waves and PAW, in a periodic cell of 36 atoms with no vacuum, and one fault in its 47 Å. The stacking defines the structure, so none was searched for. The atoms and the cell relaxed along the normal, keeping the threefold symmetry. The plane waves faded out smoothly about a cutoff of 540 eV, with Gaussian smearing of 0.1 eV, and energies are taken to zero width. It was relaxed on 16×16×1 (generalised) k-points, and its energy is on 31×31×2 (generalised). The DFT code's search for lower electronic states ran on each final structure, on the coarser mesh, and included magnetic ones. HSE06, PBEsol and LDA repeated it as single points on r²SCAN's structures, at 510, 510 and 510 eV. The structures were scaled by 0.999 for PBEsol and 0.986 for LDA, which brings the pure host to that functional's own volume. HSE06 took the coarser mesh, and its energies add r²SCAN's change from that to the finer one. There is no spin–orbit coupling, and no vibration or temperature. Neighbours are listed out to 2.40 Å, or to 1.22 times the nearest one's distance if that is more.", "known_errors": "Against measured intrinsic, I2 and single Shockley faults in 20 semiconductors, the median error was 10% (6 mJ/m²) in r²SCAN, 11% in HSE06, 18% in PBEsol and 29% in LDA. r²SCAN missed by a factor of 1.7 to 4.6 in ZnO, where it was low, and in GaN, InN, BeO, ZnS and ZnSe, where it was high. Other stackings' energies weren't checked. Cells half as long again moved 14 faults' energies by 1.2 mJ/m² (0.5%) on average, and at most by 9 (2.5%). The effect of strain or of carriers hasn't been checked against measurements.", "fault_energy_mJ_per_m2": {"r2SCAN": 57.7, "HSE06": 71.0, "PBEsol": 43.9, "LDA": 41.4}, "agreement": "The methods agree on the sign. They span 29.6, or 55% of their mean size.", "at_the_fault_r2SCAN": {"energy_for_each_cell_of_the_plane_meV": 32.6, "area_of_that_cell_ang2": 9.07, "on_the_coarser_mesh_mJ_per_m2": 67.2, "expansion_along_the_normal_ang": 0.02, "layers_by_cubic_or_hexagonal_stacking": "hhhhhhhhcchhhhhhhh", "nearest_inequivalent_atoms": [{"element": "Zn", "height_ang": -4.91, "stacking": "hexagonal", "neighbours_ang": "4 O at 1.973", "bader_charge_e": 1.28}, {"element": "O", "height_ang": -2.93, "stacking": "hexagonal", "neighbours_ang": "4 Zn at 1.973", "bader_charge_e": -1.29}, {"element": "Zn", "height_ang": -2.3, "stacking": "cubic", "neighbours_ang": "3 O at 1.973, 1 O at 1.979", "bader_charge_e": 1.27}, {"element": "O", "height_ang": -0.32, "stacking": "cubic", "neighbours_ang": "3 Zn at 1.973, 1 Zn at 1.979", "bader_charge_e": -1.29}, {"element": "Zn", "height_ang": 0.32, "stacking": "cubic", "neighbours_ang": "3 O at 1.973, 1 O at 1.981", "bader_charge_e": 1.26}, {"element": "O", "height_ang": 2.3, "stacking": "cubic", "neighbours_ang": "3 Zn at 1.971, 1 Zn at 1.981", "bader_charge_e": -1.3}, {"element": "Zn", "height_ang": 2.93, "stacking": "hexagonal", "neighbours_ang": "3 O at 1.971, 1 O at 1.978", "bader_charge_e": 1.27}, {"element": "O", "height_ang": 4.91, "stacking": "hexagonal", "neighbours_ang": "3 Zn at 1.971, 1 Zn at 1.978", "bader_charge_e": -1.3}]}, "perfect_crystal_r2SCAN": {"space_group": "P6_3mc (186)", "unstrained_cell_to_which_the_indices_refer": {"a_ang": 3.236, "b_ang": 3.236, "c_ang": 5.212, "alpha": 90.0, "beta": 90.0, "gamma": 120.0}, "bulk_modulus_at_fixed_shape_and_sites_GPa": 150, "unstrained_gap_eV": 1.26, "atoms": [{"element": "O", "neighbours_ang": "3 Zn at 1.971, 1 Zn at 1.978", "bader_charge_e": -1.3}, {"element": "Zn", "neighbours_ang": "3 O at 1.971, 1 O at 1.978", "bader_charge_e": 1.27}]}, "structure_r2SCAN": {"space_group": "R3m (160)", "cell_ang": [[3.236, 0.0, 0.0], [1.618, 2.802, 0.0], [-1.618, -0.934, 46.925]], "atoms_ang": ["Zn 0.000 0.000 -0.011", "O 0.000 0.000 1.968", "Zn 3.236 1.868 2.595", "O 3.236 1.868 4.573", "Zn 0.000 0.000 5.201", "O 0.000 0.000 7.179", "Zn 3.236 1.868 7.807", "O 3.236 1.868 9.785", "Zn 0.000 0.000 10.413", "O 0.000 0.000 12.391", "Zn 3.236 1.868 13.019", "O 3.236 1.868 14.996", "Zn 0.000 0.000 15.626", "O 0.000 0.000 17.602", "Zn 3.236 1.868 18.234", "O 3.236 1.868 20.208", "Zn 0.000 0.000 20.844", "O 0.000 0.000 22.823", "Zn 1.618 0.934 23.457", "O 1.618 0.934 25.439", "Zn 3.236 1.868 26.068", "O 3.236 1.868 28.046", "Zn 1.618 0.934 28.674", "O 1.618 0.934 30.652", "Zn 3.236 1.868 31.279", "O 3.236 1.868 33.258", "Zn 1.618 0.934 33.885", "O 1.618 0.934 35.863", "Zn 3.236 1.868 36.491", "O 3.236 1.868 38.469", "Zn 1.618 0.934 39.097", "O 1.618 0.934 41.075", "Zn 3.236 1.868 41.703", "O 3.236 1.868 43.681", "Zn 1.618 0.934 44.309", "O 1.618 0.934 46.287"]}, "notes_on_the_results": {"doubts": ["In HSE06 the DFT code warned of excitonic_instability. That is a numerical caution on a cell with little or no gap, and not a finding."]}, "run_times": ["r²SCAN relaxation of the perfect crystal, in the DFT code (4 atoms): 13 s on 8 vCPUs (AMD EPYC).", "r²SCAN relaxation of a fault, with single points of it and of the perfect crystal, in the DFT code, in which at least one calculation stopped for want of memory (36 atoms): 770 s on 16 vCPUs (AMD EPYC).", "HSE06 single points on r²SCAN's structures, in the DFT code (36 atoms): 1,653 s on 32 vCPUs (Intel Xeon).", "PBEsol search for the perfect crystal's volume, in the DFT code (4 atoms): 4 s on 8 vCPUs (AMD EPYC).", "PBEsol single points on r²SCAN's structures, in the DFT code (36 atoms): 393 s on 32 vCPUs (Intel Xeon).", "LDA search for the perfect crystal's volume, in the DFT code (4 atoms): 6 s on 8 vCPUs (AMD EPYC).", "LDA single points on r²SCAN's structures, in the DFT code (36 atoms): 262 s on 32 vCPUs (Intel Xeon)."]}